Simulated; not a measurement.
{"formula": "ThCu4Al8", "space_group": "I4/mmm", "property": "plasma frequency and Fermi velocity", "method": {"name": "r²SCAN", "program": "The DFT code and BoltzTraP2 26.3.1", "known_error": "In our tests on 28 metals, its plasma frequencies missed the measured ones by 13% in the median and were mostly too high, most of all in the magnets Fe and FeSn, at 1.7 and 2.6 times the measured."}, "notes": ["BoltzTraP2 interpolated the bands from 5019 irreducible k-points. The sums over the Fermi surface are at 300 K, without spin–orbit coupling. The plasma frequency is Drude's, unscreened. All electrons are taken to have one mean free path λ, which isn't calculated. Correlations that make electrons heavier are left out."], "structure": {"cell": {"a": 8.852, "c": 5.117}, "sites": [["Th", "2a", 0, 0, 0], ["Cu", "8f", 0.25, 0.25, 0.25], ["Al", "8i", 0.3504, 0, 0], ["Al", "8j", 0.2784, 0.5, 0]], "relaxed_in": "r²SCAN", "starting_structure": "a calculated one from the Materials Project"}, "values": {"plasma_frequency_eV": 4.28, "rms_fermi_velocity_1e5_m_per_s": 5.49, "resistivity_times_mean_free_path_1e-16_ohm_m2": 15.9, "lowest_plasma_frequency_eV": 4.22, "highest_plasma_frequency_eV": 4.4, "resistivity_times_mean_free_path_along_best_axis_1e-16_ohm_m2": 14.3, "resistivity_times_mean_free_path_along_worst_axis_1e-16_ohm_m2": 16.9}, "ground_state": {"method": "r²SCAN", "program": "dft", "energy_above_hull_meV_per_atom": 14, "magnetic_order": "none"}, "notes_on_the_results": {"notes": ["The plasma frequency is 4.22 eV in the ab plane and 4.40 along c, with a root mean square of 4.28. On their own k-mesh, these sums have 0.36 states per eV and atom at the Fermi level.", "The resistivity times λ is 16.9 × 10⁻¹⁶ Ω m² in the ab plane and 14.3 along c, with a harmonic mean of 15.9."]}, "run_times": {"this_property": ["r²SCAN single point with band energies (13 atoms, 256 k-points, bands at 46 k-points): 18 s on 4 vCPUs (AMD EPYC).", "r²SCAN single point with band energies, 15 runs (13 atoms, 256 k-points): from 9 s (bands at 120 k-points) to 32 s (bands at 1,004 k-points) on 16 vCPUs (AMD EPYC), summing to 5.1 min.", "BoltzTraP2, band interpolation and Boltzmann transport, 5 runs (13 atoms): from 5 s (7 bands, 46 irreducible k-points) to 25 s (8 bands, 1,765 irreducible k-points) on 4 vCPUs (Intel Xeon), summing to 55 s.", "BoltzTraP2, band interpolation and Boltzmann transport (13 atoms, 8 bands, 5,019 irreducible k-points): 1.8 min on 32 vCPUs (Intel Xeon).", "Together these used 2.4 vCPU-hours."]}}